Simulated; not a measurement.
{"formula": "Fr5NaBr6", "space_group": "C2/m", "property": "relaxed structure and formation energy", "method": {"name": "r²SCAN+rVV10", "program": "dft", "known_error": "On compounds with a large volume per atom in our tests, it missed measured formation enthalpies by 0.06 eV per atom and volumes by 1.7% on average."}, "notes": ["The values with spin–orbit coupling rest on a further run, with no atom moved. All the others leave it out.", "The hull is built from a list of measured and predicted phases of these elements, in the same method. Most of those were relaxed by a learned potential and then loosely by DFT, which in a few left the potential's cell as it was.", "A label such as Fr1 counts that element's sites, in the structure's order.", "The formation energy is relative to bcc Fr (a calculated form, as the solid has never been made), bcc Na and solid Br₂.", "Our list of phases has no other structure of this formula, so none was compared.", "Nearly all the compounds of Fr from which the hull is built are copies of like elements' compounds, so a missing competing phase is likelier than usual.", "Francium has no stable isotope, so this crystal is radioactive.", "The gap of a halide in r²SCAN+rVV10 is typically 25 to 35% too narrow, by our tests.", "With spin–orbit coupling a gap in r²SCAN+rVV10 is usually too narrow, so it needn't be nearer the real one than the gap without."], "values": {"formation_energy_eV_per_atom": -1.877, "energy_above_hull_meV_per_atom": 84, "band_gap_eV": 4.18, "gap_is_direct": false, "least_direct_gap_eV": 4.21, "density_g_per_cm3": 4.96, "volume_Å3_per_atom": 45.1, "magnetic_order": "none", "formation_energy_with_spin_orbit_eV_per_atom": -1.877, "band_gap_with_spin_orbit_eV": 3.97, "least_direct_gap_with_spin_orbit_eV": 4.04, "dimensions_of_bonding": 3, "is_polar": false, "nearest_neighbours_Å": {"Na–Br": 3.13, "Fr–Br": 3.59}, "neighbours": {"Fr1": "6 Br (4 at 3.59 and 2 at 3.88 Å) [FrBr₆ octahedron, angles 76 to 104°]", "Fr2": "6 Br (2 at 3.59, 2 at 3.61 and 2 at 3.85 Å) [FrBr₆ octahedron, angles 77 to 98°]", "Fr3": "6 Br at 3.62 Å [FrBr₆ octahedron, angles 75 to 96°]", "Na": "6 Br (4 at 3.13 and 2 at 3.27 Å) [NaBr₆ octahedron]", "Br1": "1 Na at 3.27 Å and 5 Fr (2 at 3.61, 2 at 3.62 and 1 at 3.88 Å)", "Br2": "1 Na at 3.13 Å and 5 Fr (2 at 3.59, 2 at 3.62 and 1 at 3.85 Å)"}, "lowest_mixture_of_other_formulas": [{"formula": "FrBr", "space_group": "Pm-3m", "share_of_atoms": 0.833, "formation_energy_eV_per_atom": -1.992, "structure_is_by_analogy": true}, {"formula": "NaBr", "space_group": "Fm-3m", "share_of_atoms": 0.167, "formation_energy_eV_per_atom": -1.8, "structure_is_from": "the Materials Project"}], "energy_above_that_mixture_meV_per_atom": 84}, "structure": {"cell": {"a": 8.812, "b": 15.041, "c": 8.67, "beta": 109.62}, "sites": [["Fr", "2a", 0, 0, 0], ["Fr", "4g", 0, 0.3205, 0], ["Fr", "4h", 0, 0.1625, 0.5], ["Na", "2d", 0, 0.5, 0.5], ["Br", "4i", 0.2842, 0, 0.7424], ["Br", "8j", 0.2183, 0.3531, 0.7211]], "relaxed_in": "r²SCAN+rVV10", "before_relaxation": {"source": "a guess, made by putting other elements into another crystal's structure, with its cell estimated from like compounds, by learned potentials and a fit to DFT's volumes", "space_group": "C2/m", "cell": {"a": 8.855, "b": 15.33, "c": 8.808, "beta": 109.74}, "sites": [["Fr", "2a", 0, 0, 0], ["Fr", "4g", 0, 0.3262, 0], ["Fr", "4h", 0, 0.1644, 0.5], ["Na", "2d", 0, 0.5, 0.5], ["Br", "4i", 0.2826, 0, 0.7314], ["Br", "8j", 0.2239, 0.3508, 0.7265]]}}, "notes_on_the_results": {"notes": ["DFT reaches this structure both by itself and after a learned potential has taken the relaxation's first steps. No distortion of lower symmetry was looked for, except any that an order of spins or orbitals brings, so the crystal may be unstable against one.", "The relaxed crystal is itself among the listed phases, one built by analogy with a form of Cs₅NaBr₆.", "No moments survive from a start with parallel spins.", "The band gap is indirect, from the zone-boundary point k = (0, 1, 0) to Γ. The least direct gap lies at Γ. Here k is in the reciprocal axes of the conventional cell."]}, "run_times": {"relaxation_and_ground_state": ["The learned potential PET-MAD, first guess at the structure, which DFT may not use (12 atoms): 17 s on 4 vCPUs (Intel Xeon).", "r²SCAN+rVV10 single point, 2 runs (12 atoms, 3×3×3 k-mesh, spin-polarised): 33 to 44 s each on 16 vCPUs (Intel Xeon).", "r²SCAN+rVV10 single point (12 atoms, 18 k-points): 53 s on 4 vCPUs (Intel Xeon).", "r²SCAN+rVV10 relaxation, 3 runs (12 atoms): from 46 s (18 k-points, 4 steps) to 2.1 min (3×3×3 k-mesh, 8 steps) on 16 vCPUs (Intel Xeon), summing to 3.7 min.", "r²SCAN+rVV10 single point with band energies, 2 runs (12 atoms, 3×3×3 k-mesh): 16 s (bands at 48 k-points) and 25 s (bands at 45 k-points) on 16 vCPUs (Intel Xeon).", "r²SCAN+rVV10+SOC single point with band energies, 2 runs (12 atoms, 18 k-points): 64 s (bands at 11 k-points) and 12 min (with a search for the band edges over many further k-points) on 16 vCPUs (Intel Xeon).", "Together these used 5.2 vCPU-hours."]}}